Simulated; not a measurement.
{"formula": "VMnRh6", "space_group": "P4/mmm", "property": "plasma frequency and Fermi velocity", "method": {"name": "r²SCAN", "program": "The DFT code and BoltzTraP2 26.3.1", "known_error": "In our tests on 28 metals, its plasma frequencies missed the measured ones by 13% in the median and were mostly too high, most of all in the magnets Fe and FeSn, at 1.7 and 2.6 times the measured."}, "notes": ["BoltzTraP2 interpolated the bands from 1586 irreducible k-points. The sums over the Fermi surface are at 300 K, without spin–orbit coupling. The plasma frequency is Drude's, unscreened. All electrons are taken to have one mean free path λ, which isn't calculated. Correlations that make electrons heavier are left out.", "These are the figures of the magnetic order that is given, and can change much with that order.", "The remaining notes are on the crystal's structure and ground state.", "r²SCAN can give a metal moments that are too large, or that the real one lacks, and can choose the wrong order."], "caution": "The crystal's structure or ground state is in some doubt; see the notes after the results.", "values": {"plasma_frequency_eV": 4.43, "rms_fermi_velocity_1e5_m_per_s": 3.45, "resistivity_times_mean_free_path_1e-16_ohm_m2": 9.85, "lowest_plasma_frequency_eV": 3.47, "highest_plasma_frequency_eV": 4.84, "resistivity_times_mean_free_path_along_best_axis_1e-16_ohm_m2": 8.32, "resistivity_times_mean_free_path_along_worst_axis_1e-16_ohm_m2": 15.6}, "structure": {"cell": {"a": 3.787, "c": 7.579}, "sites": [["V", "1a", 0, 0, 0], ["Mn", "1b", 0, 0, 0.5], ["Rh", "1c", 0.5, 0.5, 0], ["Rh", "1d", 0.5, 0.5, 0.5], ["Rh", "4i", 0, 0.5, 0.2433]], "relaxed_in": "r²SCAN", "starting_structure": "a calculated one from the Alexandria database"}, "ground_state": {"method": "r²SCAN", "program": "dft", "energy_above_hull_meV_per_atom": 0, "magnetic_order": "antiferromagnetic", "kind_of_order_is_decided_in_this_method": false}, "notes_on_the_results": {"notes": ["The plasma frequency is 4.84 eV in the ab plane and 3.47 along c, with a root mean square of 4.43. On their own k-mesh, these sums have 0.86 states per eV and atom at the Fermi level.", "The resistivity times λ is 8.32 × 10⁻¹⁶ Ω m² in the ab plane and 15.6 along c, with a harmonic mean of 9.85.", "The remaining notes are on the crystal's structure and ground state.", "The magnetic order is undecided, since the lowest states are too close to rank with confidence."]}, "run_times": {"this_property": ["r²SCAN single point with band energies, 19 runs (16 atoms, 392 k-points, spin-polarised): from 26 s (bands at 45 k-points) to 66 s (bands at 264 k-points) on 16 vCPUs (AMD EPYC), summing to 17 min.", "BoltzTraP2, band interpolation and Boltzmann transport, 5 runs (16 atoms): from 7 s (38 bands, 45 irreducible k-points) to 38 s (40 bands, 1,586 irreducible k-points) on 4 vCPUs (AMD EPYC), summing to 75 s.", "Together these used 4.5 vCPU-hours."]}}